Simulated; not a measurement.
{"formula": "Ba2ZrOSe3", "space_group": "Immm", "property": "orbital make-up of the electronic states", "method": {"name": "r²SCAN+rVV10, with Löwdin's projections of the states", "program": "our DFT code", "known_error": "In our tests on 61 crystals, our DFT code and VASP agreed within 0.05 eV on a centre and 1 point on a share nine times in ten, but another choice of orbitals often changes a share by 10 to 60% of itself, and typically moves a centre by 0.1 eV, or by 0.3 for an early metal's d and 0.7 for a metal's p."}, "notes": ["Our DFT code projects the states on free atoms' orbitals, made orthogonal by Löwdin's method, and our own script averages over energy, so counts and shares are approximate.", "A shell's centre is the mean energy of the middle 80% of its filled states, over all its element's atoms, and its marks are the means around their 10% and 90% points. Its count includes its share of the bonds, so a formally empty shell has one too.", "What a shell has below the lowest energy that is counted, as in the 2s bands of N, O and F, is left out, so its count can be short.", "Energies are from the valence-band top, and states are counted down to −12 eV, or −17 for Ba 5p. A shell may have gaps between its marks, so its centre is a mean and needn't be a level. Weight in a distant band can pull a mark far out, and the centre too.", "The shares of the highest filled and the lowest empty state are means over any states that are degenerate with them. Those within 0.3 eV can differ, since a flatter band nearby can outweigh that state.", "The rest of the states lies in shells that aren't named, such as most elements' outer s, or in no orbital, as between the atoms. Most metals' empty p shells aren't projected on, so their neighbours' counts and shares take in part of that weight.", "The empty d shell of Ba is projected on for the shares, and not for the counts.", "The d shell of Ba is wide enough to take in part of the neighbours' states, so its weight in the filled states can be too high.", "These states are calculated without spin–orbit coupling, which would split Ba 5p and Se 4p.", "The remaining notes are on the crystal's structure and ground state.", "The gap in r²SCAN+rVV10 is typically 20 to 30% too narrow, by our tests."], "values": {"filled_shells": {"Ba 5p": {"electrons_per_atom": 6.0, "centre_eV": -12.43, "lower_mark_eV": -13.2, "upper_mark_eV": -11.4}, "Zr 4d": {"electrons_per_atom": 2.2, "centre_eV": -3.07, "lower_mark_eV": -5.6, "upper_mark_eV": -1.6}, "O 2p": {"electrons_per_atom": 4.9, "centre_eV": -2.81, "lower_mark_eV": -4.3, "upper_mark_eV": -1.1}, "Se 4p": {"electrons_per_atom": 5.1, "centre_eV": -1.7, "lower_mark_eV": -3.3, "upper_mark_eV": -0.7}}, "shares_within_0.3_eV_of_the_valence_band_top_percent": {"Se 4p": 90, "Ba 5d": 4, "O 2p": 3, "Zr 4d": 1, "the rest": 2}, "shares_within_0.3_eV_of_the_conduction_band_bottom_percent": {"Zr 4d": 63, "Ba 5d": 26, "Se 4p": 8, "the rest": 3}, "shares_of_the_highest_filled_state_percent": {"Se 4p": 96, "O 2p": 2, "the rest": 2}, "shares_of_the_lowest_empty_state_percent": {"Zr 4d": 62, "Ba 5d": 30, "Se 4p": 6, "the rest": 2}}, "structure": {"cell": {"a": 4.147, "b": 5.289, "c": 16.981}, "sites": [["Ba", "4i", 0, 0, 0.353], ["Zr", "2a", 0, 0, 0], ["O", "2b", 0, 0.5, 0.5], ["Se", "2d", 0.5, 0, 0.5], ["Se", "4i", 0, 0, 0.1624]], "relaxed_in": "r²SCAN+rVV10", "starting_structure": "a calculated one from the Alexandria database"}, "ground_state": {"method": "r²SCAN+rVV10", "program": "our DFT code", "energy_above_hull_meV_per_atom": 98, "magnetic_order": "none"}, "notes_on_the_results": {"notes": ["The highest energy at which Ba 5p holds most of the states is −12.21 eV, with no empty range between that and the next filled states."]}, "run_times": {"this_property": ["Our DFT code, r²SCAN+rVV10 single point with density of states, 2 runs (7 atoms, 6×6×6 k-mesh, 14×14×14 k-mesh for the density of states): 26 to 29 s each on 16 vCPUs (AMD EPYC).", "Of these, the runs added for the analysis of the shells (methods run: r²SCAN+rVV10) used 7.7 vCPU-minutes.", "Of these, the runs added for the analysis of the band edges (methods run: r²SCAN+rVV10) used 6.9 vCPU-minutes.", "A calculation may also rest on runs that weren't added for it."]}}